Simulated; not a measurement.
{"material": "amorphous Zn₆₄In₂₆Mg₁₀ oxide", "family": "amorphous oxide semiconductors", "design": {"base": "Zn", "second": "In", "second_percent": 26, "third": "Mg", "third_percent": 10, "fourth": null, "fourth_percent": 0}, "nominal_atomic_percent": {"In": 12.21, "Mg": 4.69, "O": 53.05, "Zn": 30.05}, "method": "One cell of this glass, which learned potentials quenched from the melt and DFT then relaxed. One cell's values scatter about the glass's. Springs kept the hot anions from pairing. So fast a quench leaves more disorder than a real glass has, and the composition may really crystallise or unmix. VASP then calculated the cells in r²SCAN+rVV10 at one k-point, without spin. A cell counts as relaxed if no force is over 0.15 eV/Å. A learned potential proposes how the ions follow a strain or a field, and directions in which it slides are pinned. That can leave one cell's modulus a fifth too high. The moduli are Voigt's averages, an upper bound. Neighbours are counted within 1.32 times the cation's usual distance to its three nearest anions, and their means are over the cations. The mean bond length averages each kind of bond's median. The formation energy is from the elements' crystals and molecules, whose runs had their own cutoff and k-meshes, with no correction. The electrons' responses are plain r²SCAN's. ε∞ is from our DFT code, by perturbation theory on a 3×3×3 mesh, with the cells as VASP had relaxed them. The ions' part of κ is VASP's, with Born charges from a finite field at one k-point. The spectrum is VASP's, of independent electrons on a 3×3×3 mesh, with the empty bands raised by HSE06's shift. Tauc's line is fitted where α is 30,000 to 200,000 per cm, and no gap is given where it ends well below the cells' lowest transitions. The index is at 633 nm, from our DFT code's ε∞, with that spectrum's dispersion.", "check_against_measurements": {"summary": "Against measurements on dense films and bulk glasses of oxides and oxynitrides, this method's mean error, and its root-mean-square error in a change, were: density 1% low and 5% (45 cases); Young's modulus 18% low and 21% (29 cases); index 1% high and 3% (34 cases); dielectric constant κ 3% low and 37% (76 cases); Tauc gap 13% low and 23% (31 cases, and 1 with no value). Over amorphous materials of all sorts, they were 1% high and 2% for 50 bond lengths, and 1% high and 13% for 53 coordination numbers. No formation energy or thermal conductivity was compared. Those cases had ε∞ from VASP's finite field at one k-point, so the index and κ with our DFT code's ε∞ haven't been compared with measurements.", "properties": {"density": {"bar": "met", "least_change_taken_as_resolved": "12%"}, "Young's modulus": {"bar": "missed, with an error in a change of 21% (23% among films), against a bar of 11% and 64% for predicting no change", "least_change_taken_as_resolved": "26%"}, "refractive index": {"bar": "missed, with an error in a change of 4.1% among films, against a bar of 3.5% and 19% for predicting no change", "least_change_taken_as_resolved": "7%"}, "dielectric constant κ": {"bar": "missed, with an error in a change of 37% (45% among films), against a bar of 15% and 90% for predicting no change", "least_change_taken_as_resolved": "57%"}, "mean bond length": {"bar": "missed, with an error in a change of 2.7% among films, against a bar of 2% and 22% for predicting no change", "least_change_taken_as_resolved": "4%"}, "mean coordination number": {"bar": "missed, with an error in a change of 13% (15% among films), against a bar of 10% and 69% for predicting no change", "least_change_taken_as_resolved": "17%"}}}, "atoms_in_the_cell": {"In": 12, "Mg": 5, "O": 53, "Zn": 30}, "density_g_per_cm3": 5.674, "youngs_modulus_gpa": 93.917, "mean_coordination": 4.426, "mean_bond_length_angstrom": 2.033, "formation_energy_ev_per_atom": -1.711, "static_dielectric_constant": 13.526, "refractive_index": 2.144, "bulk_modulus_gpa": 92.498, "shear_modulus_gpa": 35.287, "electronic_dielectric_constant": 4.274, "hse06_gap_between_levels_at_gamma_ev": 2.201, "failures": [], "structure_from_the_learned_potential": {"cubic_cell_side_angstrom": 10.827, "positions_angstrom": {"In": [[5.698, 6.076, 8.6], [8.154, 7.817, 7.613], [0.19, 1.414, 0.548], [9.458, 5.903, 4.696], [10.6, 9.93, 8.545], [5.103, 8.738, 2.235], [0.6, 0.992, 5.265], [1.389, 7.126, 3.048], [8.991, 4.468, 9.976], [8.61, 9.437, 0.913], [5.522, 9.653, 9.715], [2.452, 2.732, 3.159]], "Mg": [[3.1, 2.809, 6.527], [6.763, 5.748, 2.325], [3.648, 6.995, 0.346], [3.618, 8.842, 5.044], [4.589, 0.928, 4.505]], "O": [[5.418, 8.247, 4.374], [8.092, 6.864, 3.3], [6.302, 8.114, 8.541], [2.621, 7.904, 6.499], [9.752, 3.939, 7.987], [2.167, 0.584, 0.914], [8.15, 9.148, 5.925], [3.577, 10.023, 8.753], [7.958, 6.276, 6.127], [9.838, 7.799, 0.967], [8.896, 2.384, 10.557], [0.158, 5.974, 6.172], [3.665, 6.612, 9.245], [1.524, 1.79, 6.996], [9.433, 1.084, 4.798], [8.036, 4.863, 1.049], [5.787, 2.257, 0.398], [3.363, 4.083, 1.931], [2.569, 4.607, 7.036], [7.3, 1.879, 2.766], [9.912, 0.108, 1.621], [6.518, 9.847, 0.76], [1.881, 6.527, 1.034], [4.712, 10.773, 2.822], [6.5, 0.679, 5.402], [4.065, 1.948, 8.005], [2.664, 5.887, 4.296], [6.894, 3.174, 6.405], [4.035, 2.79, 4.814], [2.484, 3.477, 10.178], [0.933, 3.137, 4.545], [0.689, 1.035, 9.397], [7.851, 9.724, 3.061], [0.052, 5.489, 10.004], [8.841, 9.885, 9.711], [6.374, 0.602, 8.789], [10.759, 5.567, 2.952], [0.639, 3.096, 1.687], [10.194, 7.842, 7.905], [5.086, 4.273, 9.492], [7.779, 5.692, 8.746], [8.83, 3.965, 4.184], [1.295, 8.779, 9.623], [5.232, 5.78, 6.546], [10.754, 8.01, 4.342], [9.358, 0.816, 7.725], [0.796, 10.05, 6.61], [4.023, 10.551, 5.938], [5.099, 6.659, 1.674], [4.047, 8.909, 0.346], [5.817, 5.095, 3.872], [2.86, 8.656, 3.18], [2.193, 0.803, 3.92]], "Zn": [[2.535, 10.021, 10.508], [8.356, 0.251, 6.232], [8.995, 8.598, 4.055], [8.252, 0.905, 9.356], [0.593, 8.061, 6.198], [6.636, 9.696, 4.689], [6.36, 6.644, 5.031], [3.409, 6.182, 6.167], [8.792, 0.638, 3.048], [2.629, 10.427, 2.473], [3.143, 4.724, 8.857], [0.456, 7.353, 10.622], [7.676, 2.515, 4.709], [2.819, 8.172, 8.418], [5.475, 4.014, 5.434], [5.595, 2.405, 9.183], [4.27, 3.459, 0.383], [8.045, 4.498, 7.092], [5.394, 0.62, 7.084], [4.111, 5.492, 3.059], [5.998, 0.779, 1.667], [7.577, 2.93, 1.182], [2.57, 10.71, 7.18], [1.377, 4.752, 5.416], [9.32, 6.21, 1.811], [1.43, 4.617, 0.643], [2.461, 1.822, 9.134], [10.654, 2.256, 7.956], [10.742, 5.75, 8.048], [10.347, 3.59, 3.168]]}}, "structure_relaxed_by_dft": {"cubic_cell_side_angstrom": 10.804, "positions_angstrom": {"In": [[5.679, 6.071, 8.584], [8.137, 7.798, 7.62], [0.19, 1.417, 0.536], [9.42, 5.884, 4.69], [10.582, 9.909, 8.521], [5.095, 8.712, 2.222], [0.6, 0.978, 5.259], [1.383, 7.109, 3.044], [8.983, 4.464, 9.946], [8.592, 9.406, 0.913], [5.506, 9.652, 9.687], [2.428, 2.714, 3.139]], "Mg": [[3.094, 2.817, 6.519], [6.754, 5.732, 2.311], [3.637, 6.977, 0.35], [3.615, 8.826, 5.028], [4.567, 0.932, 4.481]], "O": [[5.406, 8.224, 4.356], [8.075, 6.848, 3.289], [6.267, 8.109, 8.509], [2.618, 7.904, 6.483], [9.729, 3.938, 7.962], [2.174, 0.615, 0.918], [8.123, 9.113, 5.912], [3.568, 10.031, 8.745], [7.941, 6.262, 6.127], [9.83, 7.781, 0.963], [8.888, 2.383, 10.53], [0.156, 5.968, 6.139], [3.643, 6.6, 9.227], [1.536, 1.78, 6.986], [9.414, 1.068, 4.786], [8.033, 4.847, 1.042], [5.776, 2.25, 0.391], [3.352, 4.066, 1.931], [2.54, 4.604, 7.024], [7.279, 1.88, 2.759], [9.896, 0.104, 1.605], [6.506, 9.819, 0.748], [1.877, 6.513, 1.04], [4.703, 10.739, 2.816], [6.498, 0.701, 5.366], [4.071, 1.963, 7.982], [2.655, 5.869, 4.292], [6.844, 3.147, 6.448], [4.012, 2.788, 4.802], [2.463, 3.458, 10.157], [0.918, 3.1, 4.538], [0.687, 1.027, 9.372], [7.828, 9.703, 3.042], [0.067, 5.472, 9.978], [8.823, 9.845, 9.684], [6.372, 0.608, 8.761], [10.738, 5.538, 2.971], [0.617, 3.084, 1.693], [10.181, 7.822, 7.888], [5.077, 4.277, 9.483], [7.761, 5.703, 8.751], [8.792, 3.939, 4.222], [1.295, 8.778, 9.601], [5.217, 5.764, 6.535], [10.743, 8.02, 4.317], [9.349, 0.812, 7.704], [0.797, 10.029, 6.594], [4.041, 10.527, 5.921], [5.091, 6.633, 1.663], [4.034, 8.888, 0.341], [5.822, 5.07, 3.865], [2.859, 8.625, 3.17], [2.197, 0.788, 3.915]], "Zn": [[2.535, 10.013, 10.498], [8.343, 0.231, 6.224], [8.974, 8.583, 4.046], [8.24, 0.902, 9.336], [0.589, 8.04, 6.174], [6.613, 9.684, 4.672], [6.354, 6.629, 5.016], [3.393, 6.177, 6.161], [8.774, 0.645, 3.034], [2.619, 10.39, 2.461], [3.111, 4.718, 8.846], [0.469, 7.34, 10.588], [7.63, 2.482, 4.729], [2.812, 8.166, 8.401], [5.455, 4.008, 5.437], [5.6, 2.413, 9.159], [4.265, 3.47, 0.378], [8.013, 4.485, 7.079], [5.4, 0.654, 7.054], [4.107, 5.469, 3.067], [5.986, 0.777, 1.662], [7.567, 2.92, 1.177], [2.577, 10.684, 7.156], [1.359, 4.724, 5.391], [9.322, 6.185, 1.801], [1.422, 4.604, 0.651], [2.462, 1.809, 9.103], [10.638, 2.263, 7.929], [10.737, 5.74, 8.017], [10.291, 3.556, 3.175]]}}, "run_times": ["r²SCAN response to a field in our DFT code, 4 runs (98 to 100 atoms): 27 to 34 s each on one H100."]}